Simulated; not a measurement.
{"formula": "BaHfIr", "space_group": "P4/nmm", "property": "relaxed structure and formation energy", "method": {"name": "r²SCAN", "program": "dft", "known_error": "On layered and molecular crystals in our tests, it missed measured formation enthalpies by 0.09 eV per atom on average, and without dispersion forces made volumes 4% too large. Its competing phases and elements may have used any of our builds. Put on one zero, their energies agreed within 0.13 meV per atom in nine of ten, but about one magnetic run in fifty ended in another state."}, "notes": ["The values with spin–orbit coupling rest on a further run, with no atom moved. All the others leave it out.", "The hull is built from a list of measured and predicted phases of these elements, in the same method. Most of those were relaxed by a learned potential and then loosely by DFT, which in a few left the potential's cell as it was.", "In our tests the cohesive energies of 22 transition metals missed by 0.4 eV per atom on average, and a compound carries its elements' errors in proportion.", "The states at the Fermi level are averaged over about 0.1 eV.", "The formation energy is relative to bcc Ba, hcp Hf and fcc Ir.", "Our list of phases has no other structure of this formula, so none was compared."], "caution": "Some of these results are doubtful; see the notes after them.", "structure": {"origin_choice": 2, "cell": {"a": 4.506, "c": 9.587}, "sites": [["Ba", "2c", 0.25, 0.25, 0.3134], ["Hf", "2a", 0.75, 0.25, 0], ["Ir", "2c", 0.25, 0.25, 0.8548]], "relaxed_in": "r²SCAN", "before_relaxation": {"source": "a guess, made by putting other elements into a known structure and scaling its cell", "space_group": "P4/nmm", "origin_choice": 2, "cell": {"a": 4.763, "c": 7.605}, "sites": [["Ba", "2c", 0.25, 0.25, 0.3662], ["Hf", "2a", 0.75, 0.25, 0], ["Ir", "2c", 0.25, 0.25, 0.806]]}}, "values": {"formation_energy_eV_per_atom": -0.603, "energy_above_hull_meV_per_atom": 99, "cohesive_energy_eV_per_atom": 5.78, "band_gap_eV": 0.0, "states_at_fermi_level_per_eV_per_atom": 0.76, "unenhanced_sommerfeld_coefficient_mJ_per_K2_per_mol_of_atoms": 1.79, "density_g_per_cm3": 8.67, "volume_Å3_per_atom": 32.44, "magnetic_order": "none", "formation_energy_with_spin_orbit_eV_per_atom": -0.597, "band_gap_with_spin_orbit_eV": 0.0, "states_at_fermi_level_with_spin_orbit_per_eV_per_atom": 0.99, "dimensions_of_bonding": 2, "is_polar": false, "nearest_neighbours_Å": {"Hf–Ir": 2.65, "Ba–Ir": 3.57}, "neighbours": {"Ba": "4 Ir at 3.57 Å, 4 Hf at 3.76 Å and 4 Ba at 4.51 Å [1 more Ir at 4.40 Å]", "Hf": "4 Ir at 2.65 Å, 4 Hf at 3.19 Å and 4 Ba at 3.76 Å [distorted cuboctahedron]", "Ir": "4 Hf at 2.65 Å and 4 Ba at 3.57 Å"}, "lowest_mixture_of_other_formulas": [{"formula": "HfIr", "space_group": "Cmcm", "share_of_atoms": 0.667, "formation_energy_eV_per_atom": -1.053, "structure_is_by_analogy": true}, {"formula": "Ba", "share_of_atoms": 0.333}], "energy_above_that_mixture_meV_per_atom": 99}, "notes_on_the_results": {"notes": ["DFT reaches this structure both by itself and after a learned potential has taken the relaxation's first steps. No distortion of lower symmetry was looked for, except any that an order of spins or orbitals brings, so the crystal may be unstable against one.", "The crystal's relaxation moved far from the starting structure.", "The strongest bonds, judged by their lengths, form layers, and the shortest contact between those is Ba–Ba at 4.79 Å.", "No lower state came from starting with parallel or opposed spins.", "Spin–orbit coupling's change in the states at the Fermi level is so large that it may come from a sharp peak in the density of states, and is then unreliable."]}, "run_times": {"relaxation_and_ground_state": ["The learned potential PET-MAD, first guess at the structure, which DFT may not use (6 atoms): 13 s on 4 vCPUs (AMD EPYC).", "r²SCAN single point, 14 runs: from 6 s (6 atoms, 192 k-points, light settings) to 31 s (12 atoms, 98 k-points, spin-polarised, light settings) on 4 vCPUs (AMD EPYC), summing to 3.8 min.", "r²SCAN single point, 3 runs (12 atoms, spin-polarised, light settings): from 13 s to 22 s (both of those: 96 k-points) on 16 vCPUs (AMD EPYC), summing to 48 s.", "r²SCAN relaxation, 4 runs (6 atoms): from 10 s (72 k-points, 4 steps) to 20 s (192 k-points, 8 steps) on 4 vCPUs (AMD EPYC), summing to 62 s.", "r²SCAN relaxation (6 atoms, 486 k-points, 6 steps): 17 s on 16 vCPUs (AMD EPYC).", "r²SCAN single point with band energies (6 atoms, 216 k-points, bands at 126 k-points): 24 s on 4 vCPUs (AMD EPYC).", "r²SCAN single point with density of states (6 atoms, 147 k-points, 1,176-point k-mesh for the density of states): 16 s on 4 vCPUs (AMD EPYC).", "r²SCAN+SOC single point with density of states (6 atoms, 147 k-points, 1,176-point k-mesh for the density of states): 21 s on 16 vCPUs (AMD EPYC).", "Together these used 46 vCPU-minutes."]}}